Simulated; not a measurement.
{"step": "N2* → 2 N*", "covered_by": "Al(CH3)*, 5 in the cell, or 5.5 a nm²", "face": "CoAl(110)", "about": "Part of a network of reactions for the thermal atomic layer deposition of CoAl on itself. The slab was cut from the crystal at rev-vdW-DF2's lattice (a = 2.839 Å), and is 6.2 Å thick, with its lowest 50% of atoms held and Al and Co outermost. It's the face that NiAl and RhAl have lowest in rev-vdW-DF2, and its surface energy is 5% above that of CoAl's own lowest, (210), at the middle of the film's range of chemical potentials. In rev-vdW-DF2's tests of this slab with Cl, CO and an adatom, a finer k-mesh than the energies' moved an energy of adsorption by up to 0.02 eV (0.8%), a wider cell (where the site was the same) by 0.006 eV (0.3%), and more held layers by 0.04 eV (1.9%), where the percentages are of those energies' mean size. The clean slab has no moment in rev-vdW-DF2, but r²SCAN+rVV10 has a magnetic state that is 41 meV an atom lower, which isn't used.", "method": "Plane-wave PAW DFT in our DFT code. rev-vdW-DF2 made the structures and vibrations, from starts that learned potentials proposed, and r²SCAN+rVV10, optB88-vdW and RPBE are single points on those structures. optB88-vdW is close kin to rev-vdW-DF2, so their agreement shows little. RPBE has no dispersion, so it binds large fragments too weakly, to the slab and to each other. A star marks what is adsorbed. Energies are electronic, with no zero-point energy unless they say so. PET-MAD ran with D3 dispersion. The slab is Al32Co32, with its lowest 32 atoms held, in a cell of 0.91 nm² by 25 Å, with a dipole correction. Its k-mesh is 2×2 shifted for structures and 3×3 shifted for energies, which are extrapolated from a Gaussian smearing of 0.2 eV. Each energy had a search for lower electronic states. rev-vdW-DF2's also tested for a magnet, and the other methods have spin only where it found one. In a bond or a structure the slab's atoms are marked (s) and the layer's (l), and z is from the slab's highest atom under the layer alone. Atoms count as bonded within 1.22 times the sum of their covalent radii plus 0.1 Å, and hollows of different stacking aren't told apart. Wavenumbers are with the slab held still, so by the reduced mass the stretch of a bond to one of its atoms is too low, by up to about half where that atom is much the lighter. The layer is held still too, so the stretch of a heavy atom's bond to one of its light atoms can be several times too low. The layer's copies are spectators, and whatever the equation names is added to them. Every structure has that same count, which stay whole on the slab but are arranged anew, and its energy is taken against the layer alone, as its own search arranged it, which needn't be the lowest way. What is added can squeeze the spectators into the rest of a small cell, which can cost more than on a wide face at this coverage. Only a metal atom that is added, bare or in a complex, may bond to spectators, and not if one of its ligands is their like. Any other bond to one counts as another species, and so as another step. Whether such a layer would form, or last at a process's temperature, isn't tested here. Each reactant and product is at its lowest found, in a cell of its own with the whole layer.", "the_layer_alone_in_rev-vdW-DF2": {"copies_by_their_bonds": {"Al to 2 Al and 2 Co": 5}, "contacts_of_bonding_length_between_copies": {"Al–Al": 2}}, "search": "The learned potential PET-MAD began 36 scans and 80 guesses with the bonds half made, tried tops in 128 further arrangements of the spectators, and refined the lowest.", "known_errors": ["Against 15 barriers of small molecules on Ru, Rh, Ir and NiAl, derived from measurements (three are those of functionals that match molecular beams, one of them RPBE), the mean absolute error was 0.41 eV (46% of the mean size) in rev-vdW-DF2, 0.50 (55%) in r²SCAN+rVV10, 0.35 (39%) in optB88-vdW and 0.16 (18%) in RPBE. On average rev-vdW-DF2 put the 7 from the gas 0.56 eV (77%) too low, the 5 splittings on the surface 0.29 eV (31%) too low and the 3 recombinations 0.28 eV (22%) too high. In rev-vdW-DF2, 29 differences between them of over 0.2 eV (0.87 on average) were 58% off, and 86% had the right sign. So rev-vdW-DF2 missed our pass mark (0.2 eV and 25%, with differences under 50% off and 85% right in sign). RPBE met it. Trends between faces are barely tested. No measured case had a halogen, a precursor or a large ligand, or was on Mo or a silicide.", "That check is of clean faces. Among spectators only two values were checked, water's binding among O on Ru and CO's barrier to burning among O on Rh (with 0.44 of a layer, against the measured 0.5), and the mean absolute error was 0.18 eV (20% of the mean size) in rev-vdW-DF2, 0.33 (37%) in r²SCAN+rVV10, 0.18 (21%) in optB88-vdW and 0.27 (30%) in RPBE. These are too few for a pass.", "A lower arrangement may exist. A fragment that is no step's reactant has seldom had such a start.", "Of 161 random states and tops on covered faces, a search twice as long from another seed found one lower by over 0.1 eV for 29 (18%), by 1.12 eV at most, and only a higher one for 25. It found one for 1 of the 2 that had none.", "In 14 random cases with no spin in the narrower cells, VASP's r²SCAN+rVV10 gave the saddles' heights over their two ends within 0.008 eV of this program's on average (1.0% of their mean size), and 0.04 eV at worst."], "outcome": "Its barrier is unknown, which doesn't show that the step is slow. At the top that was found, a spectator had reacted or been pushed off, or an atom of the slab had left its site. That may mean that the layer leaves it no room or reacts with it, or only that the search failed.", "reaction_energy_eV": {"covered": {"rev-vdW-DF2": 0.0, "r²SCAN+rVV10": -0.13, "optB88-vdW": 0.04, "RPBE": 0.64, "range": "0.77 eV, 380% of their mean size (0.17 eV without RPBE)", "signs": "differ"}, "clean": {"rev-vdW-DF2": -0.65, "r²SCAN+rVV10": -0.88, "optB88-vdW": -0.61, "RPBE": 0.11}}, "doubts": ["Some of these results are doubtful; see the notes after them."], "notes_on_the_results": {"doubts": ["The layer alone had the program's warning on its electronic state: unconfirmed nonmagnetic state."]}, "run_times": ["a search for a fragment's layers with the learned potential PET-MAD (119 atoms): 3,109 s on 16 vCPUs (AMD EPYC).", "anneals by molecular dynamics, and relaxations with a learned potential, and not DFT (89 atoms): 102 s on one shared H100.", "relaxations with a learned potential, and not DFT (89 atoms): 1 s on one shared H100.", "rev-vdW-DF2 relaxation of a slab in our DFT code, 4 runs (89 atoms): 77 to 186 s each on 16 vCPUs (AMD EPYC).", "rev-vdW-DF2 single point on a slab in our DFT code, with a search for lower electronic states, 4 runs (89 to 91 atoms): 30 to 1,122 s each on 16 vCPUs (AMD EPYC).", "a search for a fragment's poses with the learned potential PET-MAD (66 atoms): 184 s on 16 vCPUs (AMD EPYC).", "a search for a step's saddles with the learned potential PET-MAD, 2 runs (66 to 91 atoms): 969 to 2,045 s each on 16 vCPUs (AMD EPYC, Intel Xeon).", "a search for a fragment's poses among spectators with the learned potential PET-MAD (91 atoms): 627 s on 16 vCPUs (Intel Xeon).", "rev-vdW-DF2 search for a saddle and its ends in our DFT code, with the learned potential PET-MAD choosing the steps (91 atoms): 3,987 s on 16 vCPUs (Intel Xeon).", "r²SCAN+rVV10 single point on a slab in our DFT code, with a search for lower electronic states, 2 runs (89 to 91 atoms): 124 to 339 s each on 16 vCPUs (AMD EPYC, Intel Xeon).", "optB88-vdW single point on a slab in our DFT code, with a search for lower electronic states, 2 runs (89 to 91 atoms): 36 to 1,606 s each on 16 vCPUs (AMD EPYC, Intel Xeon).", "RPBE single point on a slab in our DFT code, with a search for lower electronic states, 2 runs (89 to 91 atoms): 34 to 630 s each on 16 vCPUs (AMD EPYC, Intel Xeon).", "rev-vdW-DF2 force constants of an adsorbate by finite differences in our DFT code (91 atoms): 105 s on 16 vCPUs (AMD EPYC)."]}